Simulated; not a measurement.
{"formula": "CdPd(CN)6", "space_group": "Fm-3m", "property": "band gap", "method": {"name": "HSE06, without phonons or spin–orbit coupling, but for the values that name the coupling", "program": "dft", "known_error": "In our tests on nine compounds of Pd, Pt or Ir without moments, none an oxide, fluoride or chloride, HSE06 missed the measured gap by 0.3 eV on average, either way."}, "notes": ["HSE06's band edges were sought on its k-mesh, at points where the ground state's bands lie at or near their edges, and where its own levels pointed to a narrower gap. So a place that symmetry doesn't fix is usually taken from those bands, and is only rough.", "Coordinates of k are in the reciprocal axes of the conventional cell."], "values": {"band_gap_eV": 5.81, "gap_type": "indirect", "valence_top_at": "L", "conduction_bottom_at": "X", "least_direct_gap_eV": 5.97, "least_direct_gap_at": "near k = (0.55, 0.47, 0.27)", "band_gap_with_spin_orbit_eV": 5.79}, "structure": {"cell": {"a": 10.968}, "sites": [["Cd", "4a", 0, 0, 0], ["Pd", "4b", 0.5, 0.5, 0.5], ["C", "24e", 0.3173, 0, 0], ["N", "24e", 0.2123, 0, 0]], "relaxed_in": "r²SCAN", "starting_structure": "a calculated one from the Materials Project"}, "ground_state": {"method": "r²SCAN", "program": "dft", "energy_above_hull_meV_per_atom": 529, "band_gap_eV": 4.5, "magnetic_order": "none"}, "notes_on_the_results": {"notes": ["The gap with spin–orbit coupling is HSE06's, less the 0.02 eV that the coupling takes from the gap in r²SCAN on this structure."]}, "run_times": {"this_property": ["HSE06 single point with band energies (14 atoms, 16 k-points, bands at 3 k-points): 9 s on 16 vCPUs (Intel Xeon).", "r²SCAN+SOC single point with band energies (14 atoms, 3×3×3 k-mesh, with a search for the band edges over many further k-points): 14 s on 16 vCPUs (Intel Xeon).", "Together these used 6.1 vCPU-minutes.", "Of these, the runs added for a study of the band edges with spin–orbit coupling (methods run: r²SCAN+SOC) used 3.7 vCPU-minutes.", "A calculation may also rest on runs that weren't added for it."]}}